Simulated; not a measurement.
{"reaction": "GeCl3(NEtMe) → GeHCl3 + MeN=CHMe", "what": "β-Hydride elimination from NEtMe in trichloro(ethylmethylamino)germane, in the gas", "ligands": {"NEtMe": "ethylmethylamido"}, "about": "Each species is calculated as one uncharged molecule in vacuum, in its lowest form found, whatever its form in a real solid, liquid or vapour. Molecules are chosen to fill series, and some have never been made.", "series": ["β-Hydride elimination from NEtMe in MCl3(NEtMe), in the gas", "β-Hydride elimination from X in GeCl3X, in the gas", "β-Hydride elimination from NEtMe in Ge(NEtMe)Z3, in the gas"], "method": {"program": "Our DFT code, in Gaussian basis sets, with all electrons and scalar relativity (X2C).", "structures": "Shapes, conformers and spins were searched with the learned potential OrbMol-v2. The lowest few of each spin were then relaxed in PBE0-D3(BJ), which also gave the harmonic vibrations. That used x2c-TZVPPall on C and H, and the energies' basis on other atoms.", "energies": "Single points on those structures, each with a search for lower electronic states, in x2c-TZVPPall (quadruple zeta from K on) with added diffuse functions, and with no counterpoise correction. Open shells are unrestricted, and so is a singlet where that lowers it. Each species has the spin that is lowest in ωB97M-V, which is the main method. ωB97M(2) is a double hybrid.", "CCSD(T)": "On restricted Hartree–Fock orbitals, in x2c-TZVPPall, plus MP2's change on going to x2c-QZVPPall with added diffuse functions. Hf to Hg instead have cc-pwCVTZ-PP and cc-pwCVQZ-PP, with core potentials. The valence is correlated, with any shells just under it, and the rest is frozen. It isn't extrapolated to a complete basis.", "ωB97M-V in PySCF": "A repeat in a second code, PySCF, on the same structures, in def2-TZVPPD, which has core potentials beyond Kr and otherwise no relativity.", "thermal_terms": "An ideal gas at 1 bar, of rigid rotors with PBE0-D3(BJ)'s unscaled harmonic vibrations. The entropy of modes under about 100 cm⁻¹ is damped by Grimme's formula. Only one conformer counts, so entropies and free energies of floppy molecules are rough. All the methods share these terms, and the spin–orbit shift.", "charges_and_bond_orders": "Intrinsic charges and spin populations come from our DFT code's own form of intrinsic atomic orbitals, and bond orders are Wiberg–Mayer indices in similar orbitals.", "spin_orbit_coupling": "Only degenerate radicals' first-order lowering is counted, from their PBE0 orbitals, or for a free atom from our DFT code's built-in PBE atom."}, "check_against_measurements": "This kind of step is unchecked, as the check had no such case. On 16 measured enthalpies of reductive elimination (of H2, CH4, SiH4 or a halogen, mostly from groups 13 and 14), ωB97M-V is off by a mean of 11 kJ/mol (3.7%), and passes the marks that were set beforehand.", "check_of_the_search": "Of 139 random reactions that were searched again, with 2.5 times the effort and other random starts, 0 of 263 species and 2 of 32 saddles came out over 4 kJ/mol lower. The largest fall in a barrier was 41 kJ/mol (13%). The reaction enthalpies moved by a mean of 0.1 kJ/mol (0.04%). That leaves out 1 whose repeat hadn't ended.", "products_less_reactants": {"enthalpy_at_298_K_kJ_per_mol": {"ωB97M-V": 98.1, "PBE0-D3(BJ)": 104.5, "r²SCAN-D4": 96.7, "ωB97M(2)": 102.0, "CCSD(T)": 100.6, "ωB97M-V in PySCF": 101.8}, "agreement": "The 6 values agree on its sign. They span 8 kJ/mol, or 8% of ωB97M-V's.", "its_parts_kJ_per_mol": {"ωB97M-V electronic energy": 115.6, "spin–orbit shift": 0.0, "PBE0-D3(BJ) zero-point energy": -17.8, "heating to 298 K": 0.4}, "PBE0-D3(BJ)_entropy_at_298_K_J_per_mol_K": 166, "ωB97M-V_Gibbs_energy_at_1_bar_kJ_per_mol": {"298 K": 49, "500 K": 13, "700 K": -23}, "D3(BJ)_dispersion's_part_of_PBE0's_value_kJ_per_mol": 19.6}, "barrier": {"path": "One step, in the reactant's spin, in which a hydrogen moves from the ligand's β carbon to the centre, through a four-membered ring. No other mechanism was searched, and one may be faster.", "search": "It's the lowest found in 16 tries with the learned potential OrbMol-v2, refined in PBE0-D3(BJ). It was followed downhill to both sides in PBE0-D3(BJ) too.", "check_against_measurements": "This reaction counts as unchecked, as the check had too few cases like it. A check on 9 measured activation energies (of β-hydride elimination from alkyls of B, Al and Ga, and of the decay of SiH4, Si2H6 and GeH4) missed its marks, as only 5 gave a saddle in PBE0. With ωB97M-V added for such saddles, 9 of the same cases give one, and ωB97M-V is off by a mean of 10 kJ/mol (6.3%), and most on Si2H6, whose saddle lies under its products. Its changes between like molecules are 83% off, and too few are clear for a verdict.", "from_the_separate_reactants_to_the_saddle_without_tunnelling": {"enthalpy_at_298_K_kJ_per_mol": {"ωB97M-V": 274.2, "PBE0-D3(BJ)": 263.2, "r²SCAN-D4": 250.8, "ωB97M(2)": 280.1, "CCSD(T)": 281.6, "ωB97M-V in PySCF": 268.3}, "agreement": "The 6 values agree on its sign. They span 31 kJ/mol, or 11% of ωB97M-V's.", "its_parts_kJ_per_mol": {"ωB97M-V electronic energy": 290.7, "spin–orbit shift": 0.0, "PBE0-D3(BJ) zero-point energy": -16.2, "heating to 298 K": -0.4}, "PBE0-D3(BJ)_entropy_at_298_K_J_per_mol_K": -4, "ωB97M-V_Gibbs_energy_at_1_bar_kJ_per_mol": {"298 K": 275, "500 K": 276, "700 K": 276}, "D3(BJ)_dispersion's_part_of_PBE0's_value_kJ_per_mol": -0.3}, "saddle_in_PBE0-D3(BJ)": {"imaginary_wavenumber_cm⁻¹": 893, "breaking": [{"bond": "C–H", "length_Å": 1.771, "order": 0.25}, {"bond": "Ge–N", "length_Å": 1.922, "order": 0.6}], "forming": [{"bond": "Ge–H", "length_Å": 1.723, "order": 0.49}], "moving_hydrogen's_intrinsic_charge_e": -0.17, "centre's_intrinsic_charge_e": 1.01, "atoms_Å": "Ge 0.000 0.000 0.000; Cl 0.630 -1.901 -0.844; Cl -0.594 0.890 -1.921; Cl 1.091 1.743 0.725; C -1.851 -1.550 2.839; C -1.328 -0.469 1.977; N -1.759 -0.227 0.740; C -2.733 -1.062 0.072; H -2.811 -1.220 3.253; H -2.021 -2.470 2.284; H -1.176 -1.732 3.673; H 0.358 -0.745 1.512; H -0.843 0.362 2.482; H -2.372 -2.082 -0.098; H -3.662 -1.100 0.642; H -2.942 -0.615 -0.899"}}, "rates": {"method": "Transition-state theory for this one path, with no tunnelling or recrossing. It's capped where the step or its reverse would outrun the collisions of hard spheres 5 Å across. It's the forward rate alone, in the high-pressure limit, so a small molecule at a reactor's pressure can be far slower, and a surface far faster. The rates aren't checked against measurements, and an error of 10 kJ/mol changes one 8-fold at 300 °C. The methods share their entropies, whose error can be tenfold too, and isn't in the spread.", "200 °C": {"log10_of_the_rate_per_s": {"ωB97M-V": -17.5, "PBE0-D3(BJ)": -16.2, "r²SCAN-D4": -14.9, "ωB97M(2)": -18.1, "CCSD(T)": -18.3}, "spread_across_methods_in_powers_of_ten": 3.4, "in_ωB97M-V": {"set_by": "the saddle", "ΔH_kJ_per_mol": 274, "log10_of_the_prefactor_of_exp(−ΔH/RT)_per_s": 12.8}}, "300 °C": {"log10_of_the_rate_per_s": {"ωB97M-V": -12.1, "PBE0-D3(BJ)": -11.1, "r²SCAN-D4": -10.0, "ωB97M(2)": -12.6, "CCSD(T)": -12.8}, "spread_across_methods_in_powers_of_ten": 2.8, "in_ωB97M-V": {"set_by": "the saddle", "ΔH_kJ_per_mol": 274, "log10_of_the_prefactor_of_exp(−ΔH/RT)_per_s": 12.9}}, "400 °C": {"log10_of_the_rate_per_s": {"ωB97M-V": -8.3, "PBE0-D3(BJ)": -7.5, "r²SCAN-D4": -6.5, "ωB97M(2)": -8.8, "CCSD(T)": -8.9}, "spread_across_methods_in_powers_of_ten": 2.4, "in_ωB97M-V": {"set_by": "the saddle", "ΔH_kJ_per_mol": 274, "log10_of_the_prefactor_of_exp(−ΔH/RT)_per_s": 13.0}}}, "species": [{"species": "GeCl3(NEtMe)", "name": "trichloro(ethylmethylamino)germane", "formula": "C3H8Cl3GeN", "spin": "singlet", "starts_relaxed": {"by the learned potential": 24, "by DFT, until clearly higher": 3}, "in_PBE0-D3(BJ)": {"bonds_to_the_centre": [{"ligand": "Cl", "count": 1, "distances_Å": {"Ge–Cl": 2.146}, "bond_order": 0.83, "relaxed_force_constant_N_per_m": 235, "ligand's_intrinsic_charge_e": -0.31}, {"ligand": "Cl", "count": 2, "distances_Å": {"Ge–Cl": 2.126}, "bond_order": 0.88, "relaxed_force_constant_N_per_m": 260, "ligand's_intrinsic_charge_e": -0.28}, {"ligand": "NEtMe", "count": 1, "distances_Å": {"Ge–N": 1.795}, "bond_order": 0.9, "relaxed_force_constant_N_per_m": 354, "ligand's_intrinsic_charge_e": -0.22}], "angles_degrees": {"Cl–Ge–Cl": [106, 107, 109], "Cl–Ge–N": [109, 110, 115]}, "centre's_charge_e": {"intrinsic": 1.1, "Bader": 2.03}, "dipole_moment_D": 2.92, "highest_filled_level_eV": -7.19, "orbital_gap_eV": 5.68, "zero_point_energy_kJ_per_mol": 302.9, "entropy_at_298_K_J_per_mol_K": 457, "strongest_harmonic_infrared_bands_[cm⁻¹,km/mol]": [[427, 82], [443, 56], [458, 50], [1024, 68], [1222, 61]], "atoms_Å": "Ge 0.000 0.000 0.000; Cl 0.690 -1.984 -0.443; Cl -0.408 0.911 -1.877; Cl 1.595 1.028 0.954; C -1.111 -1.405 3.023; C -1.338 -0.008 2.469; N -1.474 0.080 1.022; C -2.673 -0.522 0.470; H -1.923 -2.084 2.756; H -0.178 -1.830 2.647; H -1.051 -1.372 4.112; H -0.521 0.648 2.774; H -2.252 0.420 2.894; H -2.719 -1.609 0.597; H -3.545 -0.081 0.962; H -2.748 -0.299 -0.595"}}, {"species": "GeHCl3", "name": "trichlorogermane", "formula": "HCl3Ge", "spin": "singlet", "starts_relaxed": {"by the learned potential": 16, "by DFT, until clearly higher": 3}, "in_PBE0-D3(BJ)": {"bonds_to_the_centre": [{"ligand": "H", "count": 1, "distances_Å": {"Ge–H": 1.516}, "bond_order": 0.87, "relaxed_force_constant_N_per_m": 286, "ligand's_intrinsic_charge_e": -0.07}, {"ligand": "Cl", "count": 3, "distances_Å": {"Ge–Cl": 2.123}, "bond_order": 0.9, "relaxed_force_constant_N_per_m": 267, "ligand's_intrinsic_charge_e": -0.28}], "angles_degrees": {"Cl–Ge–Cl": [108], "Cl–Ge–H": [110, 111]}, "centre's_charge_e": {"intrinsic": 0.92, "Bader": 1.84}, "dipole_moment_D": 1.48, "highest_filled_level_eV": -9.39, "orbital_gap_eV": 7.68, "zero_point_energy_kJ_per_mol": 32.2, "entropy_at_298_K_J_per_mol_K": 329, "strongest_harmonic_infrared_bands_[cm⁻¹,km/mol]": [[178, 7], [416, 12], [444, 189], [702, 101], [2209, 36]], "atoms_Å": "Ge 0.000 0.000 0.000; H 1.104 -0.833 -0.620; Cl 0.609 2.025 0.188; Cl -0.490 -0.735 1.931; Cl -1.747 -0.065 -1.206"}}, {"species": "MeN=CHMe", "name": "N-methylethanimine", "formula": "C3H7N", "smiles": "CC=NC", "spin": "singlet"}], "run_times": ["search over shapes, conformers and spins, with the learned potential OrbMol-v2, 3 runs (5 to 16 atoms): 15 to 69 s each on 4 vCPUs (AMD EPYC).", "PBE0-D3(BJ) relaxations and vibrations, in our DFT code (16 atoms): 478 s on 8 vCPUs (AMD EPYC).", "single points in four functionals, with PBE0's charges and bond orders, in our DFT code, 2 runs (16 atoms): 139 to 144 s each on 8 vCPUs (AMD EPYC).", "PBE0-D3(BJ) relaxations and vibrations, in our DFT code, 2 runs (5 to 11 atoms): 15 to 222 s each on 4 vCPUs (AMD EPYC).", "single points in four functionals, with PBE0's charges and bond orders, in our DFT code, 2 runs (5 to 11 atoms): 34 to 49 s each on 4 vCPUs (AMD EPYC).", "CCSD(T) in a triple-zeta basis, and MP2 in a quadruple-zeta one, in our DFT code, 2 runs (16 atoms): 365 to 471 s each on 16 vCPUs (AMD EPYC).", "CCSD(T) in a triple-zeta basis, and MP2 in a quadruple-zeta one, in our DFT code, 2 runs (5 to 11 atoms): 12 to 20 s each on 8 vCPUs (AMD EPYC).", "search for the saddle point, with the learned potential OrbMol-v2 (16 atoms): 196 s on 4 vCPUs (AMD EPYC).", "PBE0-D3(BJ) saddle search and vibrations, in our DFT code (16 atoms): 760 s on 8 vCPUs (AMD EPYC)."]}